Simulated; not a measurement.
{"formula": "CdGa2SnAs4", "space_group": "I-42m", "property": "surface energy and band edges", "of": {"face": "(1 1 0)", "termination": "half a plane of Ga2As2, with CdSnAs2 at 2.07 Å beneath it as cut"}, "method": {"name": "r²SCAN+rVV10 on a slab, with HSE06 for the band edges that are marked so", "program": "dft", "known_error": "In our tests on ten faces, ionisation energies were on average 0.4 eV off in HSE06 and 0.8 in r²SCAN, and up to 1.1 and 1.7 too low (MgO), and seven faces' affinities 0.3 and 0.4 eV off on average, and up to 0.9 and 1.2; the surface energy is untested."}, "notes": ["The cut leaves half of one plane on each side, and a face that ends in a whole plane can have very different values.", "The cut breaks 8.2 Ga–As (2.47 Å) and 4.1 Sn–As (2.60 Å) bonds per nm², for the two new faces together.", "The slab is bare and stoichiometric. A learned potential (PET-OMat) chose its cut and starting positions, from which r²SCAN+rVV10 relaxed it, with its middle held. A reconstruction may have been missed.", "The remaining notes are on the crystal's structure and ground state.", "The ground state's two gaps alone don't show whether spin–orbit coupling has inverted the bands.", "With spin–orbit coupling a gap in r²SCAN+rVV10 is usually too narrow, unless the bands are inverted, so it needn't be nearer the real one than the gap without."], "caution": "Some of these results are doubtful; see the notes after them.", "structure": {"cell": {"a": 5.852, "c": 11.732}, "sites": [["Cd", "2a", 0, 0, 0], ["Ga", "4d", 0, 0.5, 0.25], ["Sn", "2b", 0, 0, 0.5], ["As", "8i", 0.2502, 0.2502, 0.1346]], "relaxed_in": "r²SCAN+rVV10", "starting_structure": "a calculated one from the Alexandria database", "slab": {"atoms": 40, "thickness_A": 20.7, "surface_cell": {"a": 7.18, "b": 7.18, "gamma": 109.6}}}, "values": {"surface_energy_J_per_m2": 1.1, "ionisation_energy_eV": 4.56, "electron_affinity_eV": 4.28, "ionisation_energy_hse06_eV": 4.66, "electron_affinity_hse06_eV": 4.02, "gap_at_face_eV": 0.27, "tensile_surface_stress_averaged_over_directions_N_per_m": 1.2, "outer_atoms_move_out_from_slab_middle_A": {"Ga": -0.91, "As": -0.35}}, "ground_state": {"method": "r²SCAN+rVV10", "program": "dft", "energy_above_hull_meV_per_atom": 24, "magnetic_order": "none"}, "notes_on_the_results": {"notes": ["Relaxing forms new As–As bonds of 2.52 Å.", "It moves As atoms by up to 1.8 Å, so the values are of a face that has rearranged, and may no longer end as it was cut.", "The values leave out spin–orbit coupling, which takes the crystal's gap from 0.27 to 0.17 eV, and can move both band edges. If it inverts the bands, the real face may have states that cross the gap.", "Another cut of this face, which the learned potential puts about as low or lower, wasn't calculated to the end or failed a check.", "The remaining notes are on the crystal's structure and ground state.", "In r²SCAN+rVV10, a gap as narrow as this crystal's is often half the real one, or less."]}, "run_times": {"this_property": ["The learned potential PET-OMat, first guess at the structure, which DFT may not use (8 atoms): 11 s on 4 vCPUs (AMD EPYC).", "The learned potential PET-OMat, screening and relaxations of candidate slabs, 3 runs (at most 128 atoms): from 51 s (1 face) to 4.3 min (13 faces) on 16 vCPUs (AMD EPYC), summing to 6.5 min.", "r²SCAN+rVV10 single point, 13 runs: from 20 s (8 atoms, 1,024 k-points) to 2.0 min (40 atoms, 64 k-points, cell with vacuum) on 16 vCPUs (AMD EPYC), summing to 13 min.", "r²SCAN+rVV10 single point, 6 runs: from 22 s (8 atoms, 144 k-points) to 54 s (16 atoms, 105 k-points) on 4 vCPUs (AMD EPYC), summing to 3.6 min.", "r²SCAN+rVV10 relaxation in a fixed cell, 6 runs (cell with vacuum): from 25 s (32 atoms, 16 k-points, 2 steps) to 2.2 min (40 atoms, 16 k-points, 8 steps) on 16 vCPUs (AMD EPYC), summing to 8.3 min.", "r²SCAN+rVV10 single point with band energies, 3 runs (cell with vacuum): from 49 s (32 atoms, 25 k-points, bands at 28 k-points) to 3.5 min (64 atoms, 15 k-points, bands at 18 k-points) on 16 vCPUs (AMD EPYC), summing to 5.8 min.", "r²SCAN+rVV10 single point with band energies, 2 runs (8 atoms, bands at 1 k-point): 10 s (75 k-points) and 11 s (5×5×5 k-mesh) on 4 vCPUs (AMD EPYC).", "HSE06 single point (8 atoms, 75 k-points): 20 s on 16 vCPUs (AMD EPYC).", "HSE06 single point with band energies (8 atoms, 75 k-points, bands at 3 k-points): 35 s on 16 vCPUs (AMD EPYC).", "HSE06 single point, 2 runs (24 atoms, 9 k-points, cell with vacuum): 5.4 to 9.3 min each on 16 vCPUs (AMD EPYC).", "HSE06 single point (48 atoms, 6 k-points, cell with vacuum): 48 min on 32 vCPUs (AMD EPYC).", "Together these used 39 vCPU-hours.", "These runs were for 5 cuts of its faces together."]}}